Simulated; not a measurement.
{"formula": "Sc3ZnIn", "space_group": "Cmcm", "property": "magnetic ground state among collinear orders", "method": {"name": "r²SCAN", "program": "dft", "known_error": "On metals with no moment on V to Ni or in an f shell in our tests, it told rightly whether a magnet has a net moment or is an antiferromagnet in 4 of 7, gave moments to 7 of 18 that have no magnetic order, and made weak magnets' moments several times too large. Its competing phases and elements may have used any of our builds. Put on one zero, their energies agreed within 0.13 meV per atom in nine of ten, but about one magnetic run in fifty ended in another state."}, "notes": ["The moments are spins alone, and a site's is that within a sphere whose radius is about 0.4 of its atom's shortest bond.", "A label such as Sc1 counts that element's sites, in the structure's order.", "The polarisation is averaged over about 0.1 eV.", "r²SCAN can give a metal moments that are too large, or that the real one lacks, and can choose the wrong order."], "caution": "Some of these results are doubtful; see the notes after them.", "values": {"magnetic_order": "ferromagnetic", "kind_of_order_is_decided_in_this_method": true, "net_moment_μB_per_formula_unit": 1.97, "magnetisation_T": 0.21, "site_moments_μB": {"Sc1": 0.47, "Sc2": 0.24, "Sc3": 0.44}, "spin_polarisation_at_fermi_level_percent": 9, "list_of_orders": [{"order": "parallel spins", "energy_meV_per_magnetic_atom": 0}, {"order": "spins opposed in none of the Sc1–Sc1 pairs at 3.20 Å, none at 4.89 Å, none of the Sc3–Sc3 pairs at 4.89 Å and all of the Sc1–Sc3 pairs at 6.88 Å (0.4 μB on only 2/3 of the Sc)", "energy_meV_per_magnetic_atom": 23}, {"order": "spins opposed in half of the Sc3–Sc3 pairs at 4.89 Å (0.4 μB on only 1/3 of the Sc)", "energy_meV_per_magnetic_atom": 33}]}, "structure": {"cell": {"a": 4.893, "b": 17.934, "c": 4.893}, "sites": [["Sc", "4c", 0, 0.0576, 0.25], ["Sc", "4c", 0, 0.2497, 0.25], ["Sc", "4c", 0, 0.4414, 0.25], ["Zn", "4c", 0, 0.6489, 0.25], ["In", "4c", 0, 0.8477, 0.25]], "relaxed_in": "r²SCAN", "starting_structure": "a calculated one from the Alexandria database"}, "ground_state": {"method": "r²SCAN", "program": "dft", "energy_above_hull_meV_per_atom": 75}, "notes_on_the_results": {"notes": ["By their coarse meshes of k-points, the list's energies can be several meV off.", "This is the lowest state found from 35 collinear starts. The list's distances and energies, per magnetic atom, are from rougher runs with fewer k-points, on the structure relaxed from parallel spins. With the two compared states relaxed and with the full k-points, the best other state (spins opposed in none of the Sc1–Sc1 pairs at 3.20 Å, half of Sc2–Sc3 at 3.44 Å, none of Sc1–Sc1 at 4.89 Å, none of Sc3–Sc3 at 4.89 Å and all of Sc1–Sc3 at 6.88 Å) lies 14.6 meV per magnetic atom higher. The list leaves out further states, from +42 up. The atoms that count as magnetic here are 2/3 of the Sc.", "The best other state has relaxed into a structure that differs from the ground state's by a strain of up to 3.9% and shifts of up to 0.06 Å. A start with parallel spins that is relaxed from there reaches no clearly lower form."]}}